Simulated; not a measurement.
{"property": "adsorption energy", "adsorbate": "B2H6", "adsorbate_name": "diborane", "adsorbate_formula": "H6B2", "surface": "bare Al(111)", "series": ["Adsorption of B2H6 on the close-packed faces of bare metals, changing the metal"], "definition": "The energy of the slab with one adsorbate, less those of the relaxed clean slab and the free adsorbate, so that a negative one means binding. It has no zero-point, thermal or spin–orbit term.", "method": "Plane-wave PAW DFT, with a dipole correction and Gaussian smearing of 0.2 eV, extrapolated to none. r²SCAN+rVV10 relaxed the slabs at a cutoff of 570 eV with a shifted 2×2 mesh, and their energies are single points with a Γ-centred 3×3 mesh. rev-vdW-DF2 and vdW-DF2 each relaxed the lowest structure and its references again, with no search of its own (so a looser form may be lower in it) and with the slab scaled to its own lattice, at 510 eV (570 for vdW-DF2). The free adsorbate is in a box, at Γ with 0.01 eV of smearing. The DFT code's cutoffs are the middle of a smooth edge, and its single points have its search for lower electronic states. The slab's runs have no spin.", "slab": "The slab was cut from the bulk crystal, with 4 atomic layers. The lowest 2 are held at the bulk's places. Its cell has 64 Al, and one adsorbate on one side, which is 0.91 per nm².", "search": "The learned potential PET-MAD with D3 and another learned potential proposed poses from 240 starts and 48 further moves. DFT took a few steps in 10 trials, and went on to relax 4. The search was for the whole molecule, and didn't look for its reactions, whose products may lie much lower. Starts were put in contact, so a barrier may lie between the gas and a structure here.", "known_errors": "Against 16 measured energies of NH₃ and small organic molecules on Cu, Ag, Au and Pt, r²SCAN+rVV10 failed our check. It missed them by 0.22 eV on average (31% of their mean), always binding too strongly, and changes between like cases by 0.22 eV (42%). The other methods' errors in the energies were 11% in rev-vdW-DF2, 34% in vdW-DF2 and 55% in RPBE (4 cases). None of those adsorbates had B. Against the RPA on its own structures, on Cu, Ru, Mo and TiN, r²SCAN+rVV10 bound molecules more strongly by 0.42 eV on average (44%, in 38 cases), and atoms and radicals by 0.45 eV (12%, in 17). rev-vdW-DF2 did so by 21% and 13%. In 70 random cases, two searches that were at least as thorough as this one differed by over 0.05 eV in five (by up to 1.2 eV, or about 50%), and in a sixth only one of them found a minimum with the molecule whole. So a lower structure is missed in a few per cent or more. In 25 cases, 1.3 to 2 times the area moved the energy by 0.02 eV on average (1%), and 0.19 at most. On ten metallic faces two more held layers moved CO's and O's energies by 0.06 eV on average (2%), and by 0.13 at most.", "adsorption_energy_eV": {"r²SCAN+rVV10": -0.21, "rev-vdW-DF2": -0.23, "vdW-DF2": -0.22}, "agreement": "The 3 functionals agree on the sign. They span 0.02 eV, or 10% of r²SCAN+rVV10's value.", "in_r²SCAN+rVV10": {"geometry": {"about": "A bond here is a distance within 0.4 Å of the sum of two covalent radii, or 0.3 Å with H.", "binding": "No atom of it is within bonding distance of the surface, and it has no ordinary hydrogen bond.", "pair_that_comes_nearest_to_a_bond_ang": {"adsorbate H to surface Al": 3.13}, "height_of_its_lowest_B_over_the_outermost_Al_ang": 3.74, "its_most_changed_bonds_free_and_adsorbed_ang": {"B–H": [[1.313, 1.317], [1.313, 1.317], [1.313, 1.315], [1.188, 1.19]]}, "largest_move_in_the_slab_but_for_H_ang": {"Al": 0.03}, "shortest_distance_to_its_periodic_images_ang": 8.07}, "parts_of_the_energy_eV": {"straining_the_slab": 0.0, "straining_the_adsorbate": 0.0, "joining_the_two_in_those_shapes": -0.21}, "rVV10's_term_within_the_whole_eV": -0.14, "bader_charges_e": {"warning": "Some basins in these runs were ill defined or lay off the nuclei, so these charges are less sure than usual.", "net_on_the_adsorbate's_atoms": -0.06}, "dipole_of_the_free_adsorbate_debye": 0.0, "work_function_clean_and_covered_eV": [4.17, 4.13], "structure": {"about": "In Å, from the slab's nearest atom, with z along the outward normal.", "cell_ang": [[11.281, 0.0, 0.0], [-5.641, 9.77, 0.0], [0.0, 0.0, 28.0]], "adsorbate": ["B -0.84 -1.51 3.77", "H -1.35 -0.46 4.00", "H 0.06 -1.34 2.83", "H -1.49 -2.48 3.52", "B 0.90 -1.65 3.79", "H 1.39 -2.71 3.56", "H 0.00 -1.79 4.74", "H 1.57 -0.69 4.03"], "nearest_atoms_of_the_slab": ["Al 0.00 0.00 0.00", "Al 1.42 -2.45 0.01", "Al -1.41 -2.45 0.01", "Al 2.82 -0.01 0.03", "Al -2.82 -0.01 0.04", "Al 0.00 -4.89 0.03", "Al 2.82 -4.89 0.03", "Al -4.23 -2.45 0.03", "Al -2.82 -4.89 0.02", "Al 4.23 -2.45 0.04"]}}, "as_the_other_functionals_relaxed_it": {"rev-vdW-DF2": {"lattice_longer_by_percent": 1.3, "distance_from_its_H_to_Al_ang": 3.08}, "vdW-DF2": {"lattice_longer_by_percent": 2.6, "distance_from_its_H_to_Al_ang": 3.25}}, "orbital_levels_from_the_vacuum_eV": {"about": "An empty level within 1.2 eV of the vacuum is left out.", "r²SCAN+rVV10": {"free_adsorbate": {"highest_filled": -8.14, "lowest_empty": -1.6}}}, "runs_below": "They are those on the slab with its adsorbate, and any that ran out of memory. The references' had like inputs, and are left out with their warnings. The first steps were stopped after six on purpose, which the DFT code can call a failure.", "run_times": ["relaxations with a learned potential, and not DFT (72 atoms): 22 s on one shared H100.", "search for poses with the learned potential PET-MAD-S 1.6.0 and D3 (72 atoms): 961 s on 16 vCPUs (AMD EPYC).", "r²SCAN+rVV10 first steps from several poses in the DFT code, 3 runs (72 atoms): 127 to 338 s each on 8 vCPUs (AMD EPYC).", "r²SCAN+rVV10 relaxation, 4 runs (72 atoms): 19 to 44 s each on 8 vCPUs (AMD EPYC, Intel Xeon).", "r²SCAN+rVV10 single point, 4 runs (72 atoms): 49 to 166 s each on 8 vCPUs (AMD EPYC, Intel Xeon).", "rev-vdW-DF2 relaxation (72 atoms): 292 s on 8 vCPUs (Intel Xeon).", "rev-vdW-DF2 single point (72 atoms): 127 s on 8 vCPUs (Intel Xeon).", "vdW-DF2 relaxation (72 atoms): 210 s on 8 vCPUs (AMD EPYC).", "vdW-DF2 single point (72 atoms): 69 s on 8 vCPUs (Intel Xeon)."]}